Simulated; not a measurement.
{"title": "Dissociative adsorption, on bare RuO₂(110): H₂ dissociates at a bond to H", "sort": "dissociative adsorption", "process": "Steps of this sort occur in chemical vapour and atomic layer deposition. These molecules and this surface are one of many combinations that were calculated for comparison, and need not be a working process.", "equation": "H₂ → H* + H*", "notation": "A star marks what is bound to the surface.", "surface": "bare RuO₂(110)", "molecules": ["H₂, hydrogen"], "series": [{"series": "on several surfaces: H₂ dissociates at a bond to H", "what_changes": "the surface", "here": "bare RuO₂(110)"}, {"series": "on bare RuO₂(110): HY dissociates at a bond to H", "what_changes": "the molecule HY", "here": "H₂"}], "method": {"slab": "The slab was cut from the bulk crystal, with 3 trilayers. The lowest is held at the bulk's places. The cell has r²SCAN+rVV10's own lattice constants. For this record DFT relaxed all but the 36 held atoms of the slab's 108 (Ru₃₆O₇₂), in a periodic cell of 11.25 by 11.25 Å at 112° (1.18 nm²) that is 22.5 Å high.", "dft": "Plane-wave PAW DFT in our DFT code, with a cutoff of 540 eV (around which the plane waves fade out), a 3×3 mesh of k-points centred on Γ, Gaussian smearing of 0.2 eV and a dipole correction. Each gas is one molecule in a box, at the same cutoff. Structures were converged on r²SCAN+rVV10's own forces, to 0.03 eV/Å unless a doubt says otherwise, by our optimiser, in which a learned potential only chooses the next point. Each energy is then a single point with a search for lower electronic states, magnetic ones included. That search keeps the metal's magnetic order.", "search": "Paths were searched with the potential PET-MAD (PET-MAD-S 1.6, learned from r²SCAN without spin), with D3(BJ) added. From 4 choices of reacting atoms it relaxed 190 poses with the bonds half made, tried to climb from 10 of them to saddles, and drove the bonds from 20 other starts, and found 25 paths, repeats included. The choices were of these sorts: with the molecule's H brought to an O atom bonded to two Ru, and its H to a Ru atom bonded to five O; with the molecule's H brought to an O atom bonded to three Ru, and its H to a Ru atom bonded to five O; over one Ru atom; with the molecule's H brought to a Ru atom bonded to five O, and its H to a Ru atom bonded to five O. A second learned potential made 131 further searches for saddles and relaxed 200 poses of the adsorbed gas. 5 of the lowest paths were then tried in DFT. The record gives one that runs downhill from the gas if there is one, and otherwise the lowest, preferring those without side reactions. Each saddle has a negative curvature in DFT, and was followed down on both sides. A lower path, or another reaction altogether, may exist. Any barrier between the gas and the path's start wasn't searched for in DFT.", "zero_point_terms": "They are harmonic, from the vibrations of 11 atoms at and around the reacting bonds, with all the others held. Each is for r²SCAN+rVV10's own states, and needn't suit a method whose value is between others."}, "known_errors": ["This sort of step missed our check against measurements. Against 10 barriers from the gas to the dissociation of H₂, CH₄ and NH₃ on elemental metals, derived from experiments, r²SCAN+rVV10 was off by 0.34 eV on average (55% of their mean size), and too low in 9. Of 24 differences over 0.3 eV between those cases, r²SCAN+rVV10 had the right sign in 24, and was off by 0.26 eV (35%) on average. Most of the references are for a rigid face, where ours relaxes. That of H₂ on Ru is on the way in from the gas, where ours is a later saddle. No precursor was checked.", "In 97 random steps of this kind, searched with one potential, a second search with twice the tries found a path more than 0.1 eV lower, or one with no barrier, in 16, where barriers averaged 0.9 eV. Three slower ones hadn't ended, and neither search can find a mechanism that wasn't among its routes.", "On our structures, mostly of non-metals, VASP's single points repeated 133 of r²SCAN+rVV10's barriers to 0.008 eV on average (1% of their mean size), and 159 reaction energies to 0.012 eV (1%). A finer k-mesh moved such values by under 0.01 eV on average (under 1%), and by 0.17 eV at most.", "Energies are electronic ones, extrapolated to no smearing, with no zero-point, thermal or entropy terms and no spin–orbit coupling. They hold for this slab and coverage, and the slab's size wasn't varied for this case."], "reacting_bonds": {"site_and_mechanism": "with the molecule's H brought to an O atom bonded to two Ru, and its H to a Ru atom bonded to five O", "bonds_to_break": ["H110–H109"], "pairs_that_the_search_drew_together": ["H110–O106", "H109–Ru82"]}, "outcome": "One saddle was found on the path.", "values": [{"quantity": "barrier", "definition": "The energy of the saddle less that of the path's start.", "eV": {"r²SCAN+rVV10": 0.38, "rev-vdW-DF2": 0.35, "RPBE": 0.4}, "agreement": "The slab's 2 methods with dispersion span 0.03 eV, or 8% of r²SCAN+rVV10's value.", "zero_point_term_to_add_eV": {"r²SCAN+rVV10": -0.04}}, {"quantity": "saddle's energy from the gas", "definition": "The energy of the saddle less that of the reactants apart. It's negative where the saddle lies below the gas's level.", "eV": {"r²SCAN+rVV10": -0.12, "rev-vdW-DF2": -0.16, "RPBE": 0.22}, "zero_point_term_to_add_eV": {"r²SCAN+rVV10": 0.12}}, {"quantity": "reverse barrier", "definition": "The energy of the saddle less that of the path's end.", "eV": {"r²SCAN+rVV10": 0.98, "rev-vdW-DF2": 0.79, "RPBE": 0.88}, "agreement": "The slab's 2 methods with dispersion span 0.19 eV, or 19% of r²SCAN+rVV10's value.", "zero_point_term_to_add_eV": {"r²SCAN+rVV10": -0.11}}, {"quantity": "adsorption energy", "definition": "The energy of the path's start less that of the reactants apart. It's negative where the gas binds, before it reacts. Only places near the reacting sites were searched.", "eV": {"r²SCAN+rVV10": -0.5, "rev-vdW-DF2": -0.5, "RPBE": -0.17}, "zero_point_term_to_add_eV": {"r²SCAN+rVV10": 0.16}}, {"quantity": "reaction energy", "definition": "The energy of the path's end less that of the reactants apart. It's negative where the step releases energy. The product is the minimum in which this path ends, and may not be the lowest.", "eV": {"r²SCAN+rVV10": -1.1, "rev-vdW-DF2": -0.95, "RPBE": -0.66}, "zero_point_term_to_add_eV": {"r²SCAN+rVV10": 0.23}}, {"quantity": "reaction energy to the lowest product found", "definition": "The same equation's energy, to the lowest product of a separate search over sites and conformers, which a learned potential proposed and DFT relaxed. No path to that product was calculated. This case's series take this value. Its route or site, before it relaxed: with the H moved from a cation to an O atom, which reduces the oxide. In it O104 is bonded to H109, Ru85 and Ru86; O106 is bonded to H110, Ru88 and Ru86; H109 is bonded to O104; H110 is bonded to O106.", "eV": {"r²SCAN+rVV10": -2.3, "rev-vdW-DF2": -1.87, "RPBE": -1.6}}], "rate_constants": {"about": "log₁₀ of rates in s⁻¹ over one saddle at one site, by harmonic transition-state theory. Each takes its method's energies, and r²SCAN+rVV10's quantum vibrations of the atoms that the zero-point terms cover, with those under 50 cm⁻¹ raised to that. The spread is that of the methods with dispersion. It isn't the whole error, since tunnelling, other paths, anharmonic motion and the other atoms' entropy are left out. None is given where a barrier is too low for the theory, or from a molecule that the method binds by under 3kT. They haven't been checked against measurements, and aren't rates of growth or etching.", "tables": [{"of": "From the gas over the saddle. It's for a free site and an ideal gas at 1 Torr, and holds while adsorbed molecules mostly desorb again. None is given where they would mostly fill the site.", "rates": [{"celsius": 100, "log10_per_second": {"r²SCAN+rVV10": 4.4, "rev-vdW-DF2": 4.9, "RPBE": -0.2}, "spread_in_decades": 0.5}, {"celsius": 200, "log10_per_second": {"r²SCAN+rVV10": 4.2, "rev-vdW-DF2": 4.6, "RPBE": 0.5}, "spread_in_decades": 0.4}, {"celsius": 300, "log10_per_second": {"r²SCAN+rVV10": 4.0, "rev-vdW-DF2": 4.4, "RPBE": 1.0}, "spread_in_decades": 0.4}, {"celsius": 400, "log10_per_second": {"r²SCAN+rVV10": 3.9, "rev-vdW-DF2": 4.2, "RPBE": 1.4}, "spread_in_decades": 0.3}]}, {"of": "From the path's start over the saddle. The molecule can desorb instead, so this doesn't rank gases by how readily they react.", "rates": [{"celsius": 100, "log10_per_second": {"r²SCAN+rVV10": 8.1, "rev-vdW-DF2": 8.5, "RPBE": null}, "spread_in_decades": 0.4}, {"celsius": 200, "log10_per_second": {"r²SCAN+rVV10": 9.0, "rev-vdW-DF2": 9.3, "RPBE": null}, "spread_in_decades": 0.3}, {"celsius": 300, "log10_per_second": {"r²SCAN+rVV10": 9.6, "rev-vdW-DF2": 9.8, "RPBE": null}, "spread_in_decades": 0.2}, {"celsius": 400, "log10_per_second": {"r²SCAN+rVV10": 10.0, "rev-vdW-DF2": 10.2, "RPBE": null}, "spread_in_decades": 0.2}]}, {"of": "Backwards from the path's end over the saddle.", "rates": [{"celsius": 100, "log10_per_second": {"r²SCAN+rVV10": 0.8, "rev-vdW-DF2": 3.3, "RPBE": 2.1}, "spread_in_decades": 2.5}, {"celsius": 200, "log10_per_second": {"r²SCAN+rVV10": 3.3, "rev-vdW-DF2": 5.3, "RPBE": 4.3}, "spread_in_decades": 2.0}, {"celsius": 300, "log10_per_second": {"r²SCAN+rVV10": 4.9, "rev-vdW-DF2": 6.6, "RPBE": 5.8}, "spread_in_decades": 1.7}, {"celsius": 400, "log10_per_second": {"r²SCAN+rVV10": 6.1, "rev-vdW-DF2": 7.5, "RPBE": 6.8}, "spread_in_decades": 1.4}]}]}, "notes": ["In rev-vdW-DF2 the atoms' moments differ much from r²SCAN+rVV10's in the surface before the step, the path's start, the saddle and the path's end.", "In RPBE the atoms' moments differ much from r²SCAN+rVV10's in the surface before the step, the path's start, the saddle and the path's end."], "states": {"about": "All of these are r²SCAN+rVV10's, unless a key names another method. An atom's number is its place in the cell, and a bonded neighbour is any atom within about 1.3 times the sum of the covalent radii, which at a saddle can be a mere contact. Energies count from the surface before the step, with any arriving gas far away. An imaginary wavenumber is from DFT's curvature along a direction that the optimiser's model gave, so its size is a lower limit. Stiff vibrations are the harmonic ones above 1300 cm⁻¹, of the atoms around the reacting bonds alone. Atoms' moments are Hirshfeld's. Where a molecule has no bound empty level, its LUMO is a state of its box. A d band's centre is taken from 10 eV below the Fermi level to 5 eV above. The dipole is the whole cell's, and is positive where its positive end is on top.", "in_order": [{"state": "the surface before the step", "is": "a minimum", "bonded_neighbours_Å": {"Ru82": "O70 1.85, O94 1.97, O99 1.97, O92 1.97, O102 1.97", "O106": "Ru88 1.91, Ru86 1.91"}, "bader_charges_e": {"Ru82": 1.73, "O106": -0.82}, "moments_muB": {"cell": 10.12, "Ru82": -0.88, "O106": 0.41}, "work_function_eV": 5.67, "d_band_centres_from_the_fermi_level_eV": {"Ru82": -1.42}, "cell's_moment_by_method_muB": {"r²SCAN+rVV10": 10.1, "rev-vdW-DF2": 6.4, "RPBE": 7.6}, "dipole_e_Å": 0.07}, {"state": "the arriving gas", "is": "a molecule of H₂", "lengths_Å": {"H110–H109": 0.74}, "stiff_vibrations_per_cm": [4432], "bonded_neighbours_Å": {"H109": "H110 0.74", "H110": "H109 0.74"}, "bader_charges_e": {"H109": 0.0, "H110": 0.0}, "homo_lumo_gap_eV": {"r²SCAN+rVV10": 10.91}}, {"state": "the path's start", "is": "a minimum", "energy_eV": -0.5, "lengths_Å": {"H110–H109": 0.79, "H110–O106": 2.78, "H109–Ru82": 1.93}, "stiff_vibrations_per_cm": [3739], "bonded_neighbours_Å": {"Ru82": "O70 1.91, O94 1.99, O102 1.99, O92 1.99, O99 1.99, H110 1.93, H109 1.93", "O106": "Ru88 1.91, Ru86 1.91", "H109": "H110 0.79, Ru82 1.93", "H110": "H109 0.79, Ru82 1.93"}, "bader_charges_e": {"Ru82": 1.65, "O106": -0.83, "H109": 0.03, "H110": 0.03, "sum over the atoms from the gas": 0.06}, "moments_muB": {"cell": 10.35, "Ru82": -0.56, "O106": 0.4, "H109": 0.0, "H110": 0.0}, "work_function_eV": 5.52, "dipole_e_Å": 0.18, "other_bonds_since_the_reactants": "Ru82–H110 formed"}, {"state": "the saddle", "is": "a saddle", "energy_eV": -0.12, "lengths_Å": {"H110–H109": 0.91, "H110–O106": 1.47, "H109–Ru82": 1.83}, "imaginary_wavenumber_per_cm": 953, "stiff_vibrations_per_cm": [1463, 2062], "bonded_neighbours_Å": {"Ru82": "H109 1.83, O70 1.93, O94 1.98, O92 1.98, O102 2.00, O99 2.00", "O106": "Ru88 1.97, Ru86 1.97", "H109": "H110 0.91, Ru82 1.83", "H110": "H109 0.91"}, "bader_charges_e": {"Ru82": 1.68, "O106": -0.91, "H109": -0.25, "H110": 0.33, "sum over the atoms from the gas": 0.09}, "moments_muB": {"cell": 9.83, "Ru82": -0.82, "O106": 0.23, "H109": 0.0, "H110": 0.0}, "work_function_eV": 5.69, "dipole_e_Å": 0.07}, {"state": "the path's end", "is": "a minimum", "energy_eV": -1.1, "lengths_Å": {"H110–H109": 2.48, "H110–O106": 0.97, "H109–Ru82": 1.62}, "stiff_vibrations_per_cm": [1972, 3755], "bonded_neighbours_Å": {"Ru82": "H109 1.62, O99 1.97, O102 1.97, O94 1.98, O92 1.98, O70 2.05", "O106": "H110 0.97, Ru88 2.06, Ru86 2.06", "H109": "Ru82 1.62", "H110": "O106 0.97"}, "bader_charges_e": {"Ru82": 1.68, "O106": -1.09, "H109": -0.21, "H110": 0.59, "sum over the atoms from the gas": 0.38}, "moments_muB": {"cell": 9.23, "Ru82": -1.21, "O106": 0.06, "H109": 0.0, "H110": 0.0}, "work_function_eV": 5.55, "dipole_e_Å": 0.15}]}, "structures": {"about": "Positions in Å of the reacting groups and the atoms that hold them, with the vacuum along +z. The slab is periodic in its plane, so two bonded atoms may be printed a cell apart. The minima and saddles are r²SCAN+rVV10's.", "the path's start": "O70 1.77 2.61 11.59; Ru82 1.77 2.61 13.50; Ru86 2.25 6.09 13.66; Ru88 4.83 4.34 13.66; O92 1.14 4.50 13.58; O94 3.76 2.73 13.58; O99 2.40 0.73 13.58; O102 -0.21 2.50 13.58; O106 3.52 5.19 14.77; H109 1.55 2.29 15.39; H110 1.99 2.94 15.38", "the saddle": "O70 1.75 2.58 11.58; Ru82 1.83 2.69 13.51; Ru86 2.26 6.12 13.63; Ru88 4.85 4.36 13.63; O92 1.16 4.55 13.47; O94 3.80 2.76 13.47; O99 2.43 0.79 13.66; O102 -0.16 2.55 13.66; O106 3.40 5.02 14.80; H109 2.10 3.09 15.28; H110 2.60 3.83 15.10", "the path's end": "O70 1.77 2.61 11.56; Ru82 1.78 2.62 13.62; Ru86 2.22 6.12 13.60; Ru88 4.87 4.33 13.60; O92 1.18 4.51 13.62; O94 3.75 2.76 13.62; O99 2.38 0.75 13.66; O102 -0.18 2.49 13.66; O106 3.56 5.25 14.90; H109 1.81 2.67 15.24; H110 3.19 4.70 15.60"}, "notes_on_the_results": {"doubts": ["This slab's lowest state is magnetic in r²SCAN+rVV10, and more weakly so in RPBE, which wasn't checked against a measurement."]}, "run_times": ["search for the step's paths with the learned potential PET-MAD and D3(BJ) (110 atoms): 2,431 s on 16 vCPUs (AMD EPYC).", "first guesses at the step's saddles with the learned potential PET-MAD and D3(BJ) (110 atoms): 345 s on 16 vCPUs (AMD EPYC).", "searches for saddles and their ends with a learned potential, and not DFT, 3 runs (110 atoms): 4 to 76 s each on one shared H100.", "turning groups about their bonds, with no energies: 3 s on 4 vCPUs (AMD EPYC).", "relaxations with a learned potential, and not DFT, 2 runs (110 atoms): 14 to 26 s each on one shared H100.", "checks of the proposed structures with the learned potential PET-MAD and D3(BJ), 2 runs (110 atoms): 22 to 99 s each on 8 vCPUs (AMD EPYC).", "r²SCAN+rVV10 relaxation in our DFT code, with the learned potential PET-MAD choosing the steps, 8 runs (108 to 110 atoms): 379 to 772 s each on 32 vCPUs (AMD EPYC).", "r²SCAN+rVV10 single point in our DFT code, with a search for lower electronic states, 11 runs (108 to 110 atoms): 244 to 513 s each on 32 vCPUs (AMD EPYC, Intel Xeon).", "r²SCAN+rVV10 relaxation of a molecule in our DFT code, with the learned potential PET-MAD choosing the steps (2 atoms): 12 s on 8 vCPUs (AMD EPYC).", "r²SCAN+rVV10 single point of a molecule in our DFT code, with a search for lower electronic states (2 atoms): 14 s on 8 vCPUs (AMD EPYC).", "r²SCAN+rVV10 search for saddles and their ends in our DFT code, with the learned potential PET-MAD choosing the steps (110 atoms): 3,835 s on 32 vCPUs (AMD EPYC).", "search for the lowest product with the learned potential PET-MAD and D3(BJ) (110 atoms): 398 s on 16 vCPUs (AMD EPYC).", "relaxations with the learned potential PET-MAD and D3(BJ) (110 atoms): 77 s on 16 vCPUs (AMD EPYC).", "rev-vdW-DF2 single point in our DFT code, with a search for lower electronic states, 2 runs (108 to 110 atoms): 233 to 419 s each on 32 vCPUs (AMD EPYC).", "RPBE single point in our DFT code, with a search for lower electronic states, 2 runs (108 to 110 atoms): 224 to 485 s each on 32 vCPUs (AMD EPYC, Intel Xeon).", "rev-vdW-DF2 single point of a molecule in our DFT code, with a search for lower electronic states (2 atoms): 13 s on 8 vCPUs (AMD EPYC).", "RPBE single point of a molecule in our DFT code, with a search for lower electronic states (2 atoms): 9 s on 8 vCPUs (AMD EPYC).", "rev-vdW-DF2 single points on 3 structures in our DFT code, with a search for lower electronic states (110 atoms): 804 s on 32 vCPUs (Intel Xeon).", "RPBE single points on 3 structures in our DFT code, with a search for lower electronic states (110 atoms): 787 s on 32 vCPUs (Intel Xeon).", "r²SCAN+rVV10 force constants by finite differences in our DFT code, 4 runs (108 to 110 atoms): 2,032 to 3,256 s each on 32 vCPUs (AMD EPYC, Intel Xeon).", "r²SCAN+rVV10 force constants by finite differences in our DFT code (2 atoms): 28 s on 8 vCPUs (AMD EPYC)."]}